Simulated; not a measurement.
{"property": "binding energies and charge levels of a defect pair", "host": "β-Si₃N₄", "formula": "Si3N4", "space_group": "P6_3/m", "defect": "an interstitial H next to an interstitial O", "symbol": "H_i–O_i", "method": "The defects' values and the gaps are calculated by DFT, and not measured. The main ones are the hybrid HSE06's, with PBE0's and r²SCAN's beside them where those were obtained. The program is the DFT code, a plane-wave PAW code, at 420 eV, with one mean-value k-point in each supercell. In every functional the cell is held at r²SCAN's lattice, and the host's sites and the distances between them are r²SCAN's. At each charge r²SCAN relaxed many starts in the small cell (sites, bonds made or broken, spins and random moves), and the best of those in the main cell. HSE06 then relaxed the best few at the charges that might be stable, with further starts where a carrier might settle on one atom. PBE0, whose gap is wider, relaxed HSE06's lowest states again. Charged cells have Kumagai and Oba's correction (Phys. Rev. B 89, 195205), by our own code, with the static permittivity. Band edges are the perfect crystal's in the same functional, a hybrid's from a coarse mesh plus r²SCAN's change to a fine one, and they aren't shifted to the measured gap. As a check of the size, r²SCAN's lowest structures were relaxed again in the large cell. There is no spin–orbit coupling, dispersion term or vibrational energy. Each run's spin is collinear and fixed. Open shells with no net spin were tried only on dangling bonds in a covalent crystal, or where some moments had turned over by themselves. Holes on separate anions were mostly tried only with parallel spins, so their net spin is undecided.", "known_error": "Against 60 measured levels of pairs, most of them in Si and none a deep one in an oxide, this method's HSE06 missed by 0.09 eV on average and by at most 0.42, so close levels or spins may be in the wrong order, and 14 of the 60 came out metastable or at or beyond a band's edge. Against 18 measured binding energies HSE06 missed by 0.21 eV on average and by at most 0.74, nearly always binding too strongly. Other functionals' values weren't checked against measurements. Levels in wide-gap oxides and nitrides are probably less sure, since they move with the share of exact exchange. The large cell moved about 95% of r²SCAN's levels and bindings by 0.09 eV or less, though it tends to move a layered host's further. Searching 61 defects again, with three times the random moves, found a lower state in HSE06 for 5 of them, by 0.2 to 0.5 eV, and at 7 of 183 stable charges.", "definitions": "The two parts are nearest neighbours of their kinds of site, and an interstitial lies beside its partner or on an atom beside it. A binding energy is the separate parts' energy less the pair's, so it's positive where they attract. At a fixed charge the parts share it in the cheapest way that their counted states allow, which may leave a hole (h⁺) or an electron (e⁻) to the crystal. At a given Fermi level each has its own stable charge, and electrons come and go at that level. A neutral defect is the lowest of its neutral state and its charged ones with their carriers given to the crystal, at the band's edge or self-trapped. Each charge has the lowest sites, shape and spin that were found for it, so a level may join states on unlike sites. Levels are thermodynamic. Stable charges, structures and unlabelled values are HSE06's. A level at or just beyond an edge is of a localised state, and may lie inside the real gap, above all where HSE06's is too narrow. Another functional's values are for the same charges, from its own valence band, and may lie outside its own gap. They're left out where no such state was obtained in it, or its lowest isn't counted. A state isn't counted if a carrier has over 30% of its weight spread on the far half of the atoms, so shallow, hydrogen-like levels are missing, and such a donor or acceptor shows as charged across the gap. Nor is one in which the host breaks down at an extreme charge, by joining its anions with more holes than the parts bring or by further atoms leaving their sites, though most that have a milder charge's shape do count, as do most pairs with v_O at +2. Such states weren't searched in full. A state's energy is its cell's less the perfect cell's, with its electrons exchanged at the valence band's top and no reservoir for its atoms. Its nearest atoms are in Å from its middle. An atom's moment is the spin in its share of the cell, which can be a neighbour's dangling bond's. A small v is a vacancy.", "notes_with_values_in_HSE06_unless_they_name_another_method": ["Some of these results are doubtful; see the notes after them."], "band_gap_eV": {"HSE06": 5.78, "PBE0": 6.54, "r2SCAN": 4.99}, "binding_energies": {"at_fixed_charge": [{"reaction": "H_i(+1) + O_i(0) → H_i–O_i(+1)", "binding_eV": {"HSE06": 0.43, "PBE0": 0.43, "r2SCAN": 0.41, "r2SCAN_in_the_large_cell": 0.41}}, {"reaction": "H_i(+1) + O_i(-2) → H_i–O_i(-1)", "binding_eV": {"HSE06": 2.92, "PBE0": 2.92, "r2SCAN": 2.89, "r2SCAN_in_the_large_cell": 2.86}}, {"reaction": "H_i(-1) + O_i(-2) → H_i–O_i(-3)", "binding_eV": {"HSE06": -0.65, "PBE0": -0.66, "r2SCAN": -0.78, "r2SCAN_in_the_large_cell": -0.86}}], "by_fermi_level_in_HSE06": [{"fermi_level": "the valence band's top", "reaction": "H_i(+1) + O_i(+1) + e⁻ → H_i–O_i(+1)", "binding_eV": {"HSE06": 0.35}}, {"fermi_level": "mid-gap", "reaction": "H_i(+1) + O_i(-2) → H_i–O_i(-1)", "binding_eV": {"HSE06": 2.92}}, {"fermi_level": "the conduction band's bottom", "reaction": "H_i(-1) + O_i(-2) → H_i–O_i(-3)", "binding_eV": {"HSE06": -0.65}}], "between_neutral_defects_in_HSE06": {"binding_eV": {"HSE06": 3.14}, "with_their_carriers_in_the_crystal": []}}, "stable_charges_in_HSE06": [1, -1, -3], "charge_transition_levels": [{"transition": "(+1/-1)", "above_valence_band_eV": {"HSE06": 1.23, "PBE0": 1.61, "r2SCAN": 0.54, "r2SCAN_in_the_large_cell": 0.54}, "below_conduction_band_in_HSE06_eV": 4.54}, {"transition": "(-1/-3)", "above_valence_band_eV": {"HSE06": 5.11, "PBE0": 5.5, "r2SCAN": 4.51, "r2SCAN_in_the_large_cell": 4.54}, "below_conduction_band_in_HSE06_eV": 0.67}], "levels_of_metastable_charges_between": [{"transition": "(+1/0)", "above_valence_band_eV": {"HSE06": 1.25, "PBE0": 1.63, "r2SCAN": 0.35, "r2SCAN_in_the_large_cell": 0.36}, "below_conduction_band_in_HSE06_eV": 4.52}, {"transition": "(0/-1)", "above_valence_band_eV": {"HSE06": 1.21, "PBE0": 1.59, "r2SCAN": 0.73, "r2SCAN_in_the_large_cell": 0.71}, "below_conduction_band_in_HSE06_eV": 4.56}, {"transition": "(-2/-3)", "above_valence_band_eV": {"HSE06": 4.12, "r2SCAN": 3.63}, "below_conduction_band_in_HSE06_eV": 1.65}], "parts_alone": {"H_i": {"stable_charges_in_HSE06": [1, -1], "charge_transition_levels": [{"transition": "(+1/-1)", "above_valence_band_eV": {"HSE06": 3.33, "PBE0": 3.71, "r2SCAN": 2.68, "r2SCAN_in_the_large_cell": 2.68}, "below_conduction_band_in_HSE06_eV": 2.45}], "levels_of_metastable_charges_between": [{"transition": "(+1/0)", "above_valence_band_eV": {"HSE06": 3.96, "r2SCAN": 3.14}, "below_conduction_band_in_HSE06_eV": 1.82}, {"transition": "(0/-1)", "above_valence_band_eV": {"HSE06": 2.7, "r2SCAN": 2.21}, "below_conduction_band_in_HSE06_eV": 3.08}]}, "O_i": {"stable_charges_in_HSE06": [1, 0, -2], "charge_transition_levels": [{"transition": "(+1/0)", "above_valence_band_eV": {"HSE06": 0.08, "PBE0": 0.46, "r2SCAN": -0.55, "r2SCAN_in_the_large_cell": -0.53}, "below_conduction_band_in_HSE06_eV": 5.7}, {"transition": "(0/-2)", "above_valence_band_eV": {"HSE06": 2.48, "PBE0": 2.86, "r2SCAN": 1.78, "r2SCAN_in_the_large_cell": 1.76}, "below_conduction_band_in_HSE06_eV": 3.3}], "levels_of_metastable_charges_between": [{"transition": "(0/-1)", "above_valence_band_eV": {"HSE06": 2.54, "PBE0": 2.92, "r2SCAN": 1.73, "r2SCAN_in_the_large_cell": 1.73}, "below_conduction_band_in_HSE06_eV": 3.24}, {"transition": "(-1/-2)", "above_valence_band_eV": {"HSE06": 2.41, "PBE0": 2.8, "r2SCAN": 1.82, "r2SCAN_in_the_large_cell": 1.79}, "below_conduction_band_in_HSE06_eV": 3.36}]}}, "states": [{"method": "HSE06", "charge": 2, "stable_for_fermi_levels_eV": null, "net_spin_μB": 1, "structure": "One H lies between the sites, with 1 N at 1.07 Å. One O lies 0.99 Å from a 3-fold site of N, with 1 N at 1.36 Å and 1 Si at 1.67 Å. Those two atoms are 2.49 Å apart. Of the host's other atoms, these have drawn apart: Si–N from 1.73 to 2.61 Å. Its largest moments, in μB, are 0.52 on N and 0.15 on O.", "energy_eV": {"HSE06": -579.415}, "of_which_Kumagai_Oba_correction_eV": 0.962}, {"method": "HSE06", "charge": 1, "stable_for_fermi_levels_eV": [0.0, 1.23], "net_spin_μB": 0, "structure": "One O lies between the sites, with 1 H at 0.97 Å and 1 N at 1.45 Å. One H lies between the sites, with 1 O at 0.97 Å and 2 N at 1.94 to 2.00 Å. Those two atoms are 0.97 Å apart.", "energy_eV": {"HSE06": -580.611}, "of_which_Kumagai_Oba_correction_eV": 0.282, "nearest_atoms": ["O -0.29 0.02 -0.39", "H 0.29 -0.02 0.39", "N -1.05 -1.22 -0.35", "N 1.22 -1.65 1.10", "Si 0.54 -2.26 -0.37"], "next_state_found": {"method": "HSE06", "higher_by_eV": {"HSE06": 0.53}, "net_spin_μB": 0, "structure": "One O lies between the sites, with 1 N at 1.46 Å and 1 H at 1.53 Å. One H lies between the sites, with 1 N at 1.10 Å. Those two atoms are 1.53 Å apart."}}, {"method": "HSE06", "charge": 0, "stable_for_fermi_levels_eV": null, "net_spin_μB": 1, "structure": "One O lies between the sites, with 1 H at 0.97 Å, 4 N at 2.16 to 2.64 Å and 1 Si at 2.22 Å. One H lies between the sites, with 1 O at 0.97 Å, 6 N at 2.33 to 2.77 Å and 3 Si at 2.63 to 2.70 Å. Those two atoms are 0.97 Å apart. Its largest moments, in μB, are 0.59 on O and 0.31 on N.", "energy_eV": {"HSE06": -579.36}, "of_which_Kumagai_Oba_correction_eV": 0}, {"method": "HSE06", "charge": -1, "stable_for_fermi_levels_eV": [1.23, 5.11], "net_spin_μB": 0, "structure": "One Si lies between the sites, with 1 O at 1.58 Å and 3 N at 1.73 to 1.77 Å. One O lies between the sites, with 2 Si at 1.58 to 1.95 Å. One H lies between the sites, with 1 N at 1.00 Å. A 4-fold site of Si is empty, 1.31 Å from the Si, 2.89 Å from the O and 0.99 Å from the H.", "energy_eV": {"HSE06": -578.148}, "of_which_Kumagai_Oba_correction_eV": 0.155, "nearest_atoms": ["Si -0.43 0.26 0.07", "O -1.75 1.12 0.06", "H 1.49 -0.95 -0.18", "N 2.23 -1.58 0.05", "N -0.79 -1.44 0.06", "N 0.52 0.61 1.50", "N 0.53 0.60 -1.37", "Si -1.89 3.06 0.06", "Si 3.73 -0.79 0.06", "Si 1.88 -3.23 0.06", "N -0.14 2.93 0.06"], "next_state_found": {"method": "HSE06", "higher_by_eV": {"HSE06": 0.09}, "net_spin_μB": 0, "structure": "One O lies between the sites, with 1 H at 0.96 Å and 1 Si at 1.80 Å. One H lies between the sites, with 1 O at 0.96 Å, 3 Si at 2.33 to 2.72 Å and 5 N at 2.38 to 2.69 Å. Those two atoms are 0.96 Å apart."}}, {"method": "HSE06", "charge": -2, "stable_for_fermi_levels_eV": null, "net_spin_μB": 1, "structure": "One Si lies between the sites, with 1 O at 1.59 Å and 3 N at 1.73 to 1.76 Å. One O lies between the sites, with 2 Si at 1.59 to 1.91 Å. One H lies between the sites, with 1 N at 1.00 Å. A 4-fold site of Si is empty, 1.32 Å from the Si, 2.91 Å from the O and 1.01 Å from the H. Its largest moments, in μB, are 0.26 on Si and 0.22 on Si.", "energy_eV": {"HSE06": -572.051}, "of_which_Kumagai_Oba_correction_eV": 0.664}, {"method": "HSE06", "charge": -3, "stable_for_fermi_levels_eV": [5.11, 5.78], "net_spin_μB": 0, "structure": "One H lies between the sites, with 2 Si at 1.63 to 1.66 Å. One O lies between the sites, with 3 Si at 1.73 to 1.81 Å and 2 N at 2.20 to 2.21 Å. Those two atoms are 2.40 Å apart.", "energy_eV": {"HSE06": -567.929}, "of_which_Kumagai_Oba_correction_eV": 1.584, "nearest_atoms": ["H -0.65 0.70 0.72", "O 0.65 -0.70 -0.72", "Si -1.50 1.24 -0.56", "Si -1.47 1.27 2.04", "Si 1.46 0.84 -0.72", "Si 1.52 -1.55 -2.05", "Si 1.52 -1.54 0.62", "N -1.54 -0.46 2.24", "N 0.09 1.97 -0.80", "N -2.44 1.91 0.75", "Si -1.44 -1.35 0.73", "N 0.09 2.05 2.28", "N 1.88 0.14 -2.35", "N -1.80 -0.48 -0.75", "N 1.85 0.16 0.93", "N 2.45 -2.22 -0.71", "N -0.04 -2.39 -2.26", "N -0.04 -2.38 0.83"], "next_state_found": {"method": "HSE06", "higher_by_eV": {"HSE06": 0.13}, "net_spin_μB": 0, "structure": "One O lies between the sites, with 2 Si at 1.74 to 1.77 Å. One H lies between the sites, with 2 Si at 1.58 Å. Those two atoms are 2.32 Å apart. Of the host's other atoms, these have drawn together: Si–Si from 3.05 to 2.50 Å."}}, {"method": "HSE06", "charge": -4, "stable_for_fermi_levels_eV": null, "net_spin_μB": 1, "structure": "One O lies between the sites, with 2 Si at 1.74 to 1.77 Å. One H lies between the sites, with 2 Si at 1.58 to 1.59 Å. Those two atoms are 2.31 Å apart. Of the host's other atoms, these have drawn together: Si–Si from 3.05 to 2.50 Å. Its largest moments, in μB, are 0.25 on Si and 0.24 on Si.", "energy_eV": {"HSE06": -560.932}, "of_which_Kumagai_Oba_correction_eV": 2.917}], "search": {"charges_tried": [-5, -4, -3, -2, -1, 0, 1, 2, 3], "r2SCAN_relaxations_in_the_small_cell": 621, "r2SCAN_relaxations_in_the_main_cell": 68, "HSE06_relaxations": 23}, "host_crystal": {"lattice": "relaxed in r²SCAN", "primitive_cell_Å": ["0.0000 0.0000 -2.9056", "3.8027 -6.5865 0.0000", "-7.6055 0.0000 0.0000"], "atoms_Å": ["Si -4.0126 -3.9121 -2.1792", "Si 0.2099 -2.6744 -0.7264", "Si 1.3817 -5.4311 -0.7264", "Si -5.1844 -1.1554 -2.1792", "Si -2.2112 -1.5190 -2.1792", "Si -1.5916 -5.0676 -0.7264", "N -3.8027 -2.1955 -2.1792", "N 0.0000 -4.3910 -0.7264", "N -2.4278 -4.6168 -2.1792", "N -1.3750 -1.9697 -0.7264", "N -4.8211 -4.4109 -0.7264", "N 1.0184 -2.1756 -2.1792", "N 1.4094 -6.3806 -2.1792", "N -5.2121 -0.2059 -0.7264"], "static_permittivity_in_r2SCAN_xx_yy_zz": [7.7, 7.7, 7.7], "supercells": {"small": {"atoms": 84, "nearest_image_Å": 9.6}, "main": {"atoms": 168, "nearest_image_Å": 13.2, "matrix": [[0, 2, 1], [0, 1, -1], [-4, -1, 0]], "k_point": [0.105, -0.188, -0.292]}, "large": {"atoms": 336, "nearest_image_Å": 16.3}}}, "notes_on_the_results": {"notes_with_values_in_HSE06_unless_they_name_another_method": ["H_i–O_i(-1) has more of the host's atoms off their sites than at +1, so its further carriers may be held by the rearranged host as much as by the defect.", "O_i(-2) has more of the host's atoms off their sites than at 0, so its further carriers may be held by the rearranged host as much as by the defect."]}, "run_times": ["search of many r²SCAN relaxations, four at a time, in the small cell, 14 runs (85 to 86 atoms): 689 to 1,704 s each on 16 vCPUs (AMD EPYC).", "r²SCAN relaxation, in the main cell, 69 runs: 44 to 240 s each on 8 vCPUs (AMD EPYC, Intel Xeon).", "HSE06 band edges, in the primitive cell (14 atoms): 13 s on 32 vCPUs (AMD EPYC).", "r²SCAN band edges, in the primitive cell, 2 runs (14 atoms): 4 to 16 s each on 32 vCPUs (AMD EPYC).", "HSE06 relaxation, in the main cell, 24 runs: 5 to 16 s each on one H100.", "r²SCAN relaxation, in the large cell: 35 s on 32 vCPUs (AMD EPYC).", "r²SCAN relaxation, in the large cell, 4 runs: 5 to 8 s each on one H100.", "PBE0 relaxation, in the main cell, 5 runs: 5 to 8 s each on one H100.", "PBE0 band edges, in the primitive cell (14 atoms): 11 s on 32 vCPUs (AMD EPYC)."]}